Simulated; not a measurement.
{"series": "Loss of X from GaClX2 as a radical, in the gas", "what_changes": "the ligand X", "about": "These values are gathered from the members' own records, and the series may have further members that aren't given here. A pair of members is compared in the methods that have both. The methods disagree on it if two put it in opposite orders, each by more than any stated margin, and it's otherwise too close to tell if one is within that margin. Signs are counted likewise. A percentage is null where the mean size is within the margin. Agreement between methods doesn't show that they're right.", "quantities": [{"quantity": "the reaction's enthalpy at 298 K, in kJ/mol", "methods_and_checks": ["Single points, in Gaussian bases, on PBE0-D3(BJ) structures, with shared vibrational and spin–orbit terms. CCSD(T) is in a triple-zeta basis, with MP2's correction to quadruple zeta. A member may never have been made. The check that follows covers only the members that are marked as within it. On 36 measured main-group bond enthalpies (nearly all to H, halogens or alkyls, and none of them to Ga or In), ωB97M-V is off by a mean of 10 kJ/mol (3.1%), and passes the marks that were set beforehand."], "members": [{"member": "GaH2Cl (X = H)", "ωB97M-V": 327.3, "PBE0-D3(BJ)": 313.9, "r²SCAN-D4": 316.5, "ωB97M(2)": 330.1, "CCSD(T)": 333.5}, {"member": "GaMe2Cl (X = Me)", "ωB97M-V": 313.7, "PBE0-D3(BJ)": 304.2, "r²SCAN-D4": 288.8, "ωB97M(2)": 319.0, "CCSD(T)": 316.8}, {"member": "GaF2Cl (X = F)", "ωB97M-V": 498.5, "PBE0-D3(BJ)": 486.5, "r²SCAN-D4": 495.3, "ωB97M(2)": 503.1, "CCSD(T)": 509.2}, {"member": "GaCl(NH2)2 (X = NH2, amido)", "ωB97M-V": 368.6, "PBE0-D3(BJ)": 356.7, "r²SCAN-D4": 346.4, "ωB97M(2)": 375.1, "CCSD(T)": 374.5}, {"member": "GaCl(NMe2)2 (X = NMe2, dimethylamido)", "ωB97M-V": 303.7, "PBE0-D3(BJ)": 289.5, "r²SCAN-D4": 275.4, "ωB97M(2)": 312.7, "CCSD(T)": 316.1}, {"member": "GaCl(OH)2 (X = OH, hydroxo)", "ωB97M-V": 415.1, "PBE0-D3(BJ)": 404.6, "r²SCAN-D4": 403.9, "ωB97M(2)": 424.6, "CCSD(T)": 427.9}, {"member": "GaCl(OiPr)2 (X = OiPr, isopropoxo)", "ωB97M-V": 366.0, "PBE0-D3(BJ)": 348.3, "r²SCAN-D4": 343.9, "ωB97M(2)": 378.9, "CCSD(T)": 386.1}], "agreement": {"margin": 4.0, "all methods": {"on_each_member's_sign": {"agree": 7, "disagree": 0}, "on_each_pair's_order": {"agree": 19, "disagree": 1, "too_close_to_tell": 1}}, "PBE0-D3(BJ) against ωB97M-V": {"on_each_member's_sign": {"agree": 7, "disagree": 0}, "on_each_pair's_order": {"agree": 20, "disagree": 0, "too_close_to_tell": 1}, "mean_difference": -12.7, "mean_absolute_difference_as_percent_of_the_mean_size": 3.4, "mean_absolute_difference_in_changes_between_members_as_percent_of_their_mean_size": 4.0}, "r²SCAN-D4 against ωB97M-V": {"on_each_member's_sign": {"agree": 7, "disagree": 0}, "on_each_pair's_order": {"agree": 20, "disagree": 0, "too_close_to_tell": 1}, "mean_difference": -17.5, "mean_absolute_difference_as_percent_of_the_mean_size": 4.7, "mean_absolute_difference_in_changes_between_members_as_percent_of_their_mean_size": 13.8}, "ωB97M(2) against ωB97M-V": {"on_each_member's_sign": {"agree": 7, "disagree": 0}, "on_each_pair's_order": {"agree": 20, "disagree": 0, "too_close_to_tell": 1}, "mean_difference": 7.23, "mean_absolute_difference_as_percent_of_the_mean_size": 2.0, "mean_absolute_difference_in_changes_between_members_as_percent_of_their_mean_size": 5.3}, "CCSD(T) against ωB97M-V": {"on_each_member's_sign": {"agree": 7, "disagree": 0}, "on_each_pair's_order": {"agree": 19, "disagree": 0, "too_close_to_tell": 2}, "mean_difference": 10.2, "mean_absolute_difference_as_percent_of_the_mean_size": 2.7, "mean_absolute_difference_in_changes_between_members_as_percent_of_their_mean_size": 8.6}}}, {"quantity": "the length of the bond that breaks, in Å", "methods_and_checks": ["Relaxed in PBE0-D3(BJ), in the DFT code. On 33 measured gas-phase bond lengths, PBE0-D3(BJ) is off by a mean of 0.009 Å (0.5%), and passes the marks that were set beforehand."], "members": [{"member": "GaH2Cl (X = H)", "PBE0-D3(BJ)": 1.54}, {"member": "GaMe2Cl (X = Me)", "PBE0-D3(BJ)": 1.942}, {"member": "GaF2Cl (X = F)", "PBE0-D3(BJ)": 1.72}, {"member": "GaCl(NH2)2 (X = NH2, amido)", "PBE0-D3(BJ)": 1.798}, {"member": "GaCl(NMe2)2 (X = NMe2, dimethylamido)", "PBE0-D3(BJ)": 1.8}, {"member": "GaCl(OH)2 (X = OH, hydroxo)", "PBE0-D3(BJ)": 1.755}, {"member": "GaCl(OiPr)2 (X = OiPr, isopropoxo)", "PBE0-D3(BJ)": 1.763}]}]}